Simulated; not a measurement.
{"formula": "CePaTe4", "space_group": "Imm2", "property": "Bader charges", "method": {"name": "r²SCAN+rVV10, with Bader's analysis of the density", "program": "our DFT code", "known_error": "In our tests on over 100 crystals, our DFT code's and VASP's mean charges of an element differed by 0.01 e in the median, and by about 0.3 e at most, in perchlorates, where our DFT code's match a calculation with all the electrons."}, "notes": ["Sites are numbered by element in the order of the structure's list, and are given only where an element's atoms differ by 0.05 e or more.", "A Bader charge is not an oxidation state: in a salt it's usually smaller, and in an alloy it also counts how the atoms share the space.", "Our own script averages the atoms' charges, and gives any maximum of the density on a bond between two like atoms of a non-metal or metalloid to those atoms.", "Electrons between the atoms, as in an electride, count as an atom's unless the density has a maximum there.", "The values leave out spin–orbit coupling.", "The remaining notes are on the crystal's structure and ground state.", "Few compounds of Pa have been made, so a missing competing phase is likelier than usual.", "r²SCAN leaves the 4f electron of trivalent Ce at the Fermi level, which can make an insulator a metal. A partly filled 4f shell has several states in r²SCAN, and a calculation can end in one that is up to 0.1 eV per atom above the lowest.", "A partly filled 5f shell has several states in r²SCAN, and a calculation can end in one that is up to 0.1 eV per atom above the lowest, with another gap and another ranking of the magnetic orders. In our tests, r²SCAN's volumes for metals with moments on uranium, plutonium or americium ran from 6% too small to 15% too large.", "The ground state's moments on protactinium are the spins alone, without the orbital moments that spin–orbit coupling brings. The real moments on protactinium, and their order, may be quite different, and in many such metals they vanish.", "DFT can miss strong correlation in the 5f bands of protactinium, so the real states at the Fermi level may be quite different.", "r²SCAN+rVV10 can give a metal moments that are too large, or that the real one lacks, and can choose the wrong order."], "caution": "The crystal's structure or ground state is in some doubt; see the notes after the results.", "structure": {"cell": {"a": 4.22, "b": 6.191, "c": 14.406}, "sites": [["Ce", "2a", 0, 0, 0], ["Pa", "2a", 0, 0, 0.2736], ["Te", "2b", 0, 0.5, 0.3361], ["Te", "2b", 0, 0.5, 0.9297], ["Te", "4d", 0, 0.2514, 0.6427]], "relaxed_in": "r²SCAN+rVV10", "starting_structure": "a guess, made by putting other elements into another crystal's structure, and relaxing or resizing it with learned potentials"}, "values": {"mean_charges_e": {"Ce": 1.59, "Pa": 1.8, "Te": -0.85}, "charges_of_unlike_sites_e": {"Te1": -0.97, "Te2": -0.97, "Te3": -0.72}, "mean_basin_volumes_Å3": {"Ce": 21.8, "Pa": 22.5, "Te": 36.0}}, "ground_state": {"method": "r²SCAN+rVV10", "program": "our DFT code", "energy_above_hull_meV_per_atom": 0, "magnetic_order": "ferromagnetic", "kind_of_order_is_decided_in_this_method": false}, "notes_on_the_results": {"notes": ["The remaining notes are on the crystal's structure and ground state.", "The magnetic order is undecided, since an order that lay near or below parallel spins in rougher runs has no final run on this structure."]}, "run_times": {"this_property": ["Our DFT code, r²SCAN+rVV10 single point with Bader charges (12 atoms, 240 k-points, spin-polarised): 12 min on 16 vCPUs (Intel Xeon)."]}}